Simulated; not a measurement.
{"formula": "Ti3Co5B2", "space_group": "P4/mbm", "property": "a calculation that gave no result", "of": {"calculation": "small strains"}, "method": {"name": "small strains, for the crystal as relaxed in r²SCAN", "program": "The DFT code for the ground state"}, "notes": ["The remaining notes are on the crystal's structure and ground state.", "r²SCAN puts the magnetic metals Cr, Fe and Co too low in energy beside many of their compounds, so one that has been made can seem unstable, most of all where that element is among its competing phases.", "r²SCAN can give a metal moments that are too large, or that the real one lacks, and can choose the wrong order."], "caution": "The crystal's structure or ground state is in some doubt; see the notes after the results.", "structure": {"cell": {"a": 8.576, "c": 2.943}, "sites": [["Ti", "2a", 0, 0, 0], ["Ti", "4g", 0.1749, 0.6749, 0], ["Co", "2c", 0, 0.5, 0.5], ["Co", "8j", 0.0692, 0.2201, 0.5], ["B", "4g", 0.3784, 0.8784, 0]], "relaxed_in": "r²SCAN", "starting_structure": "a measured one from the Crystallography Open Database"}, "ground_state": {"method": "r²SCAN", "program": "dft", "energy_above_hull_meV_per_atom": 15, "magnetic_order": "antiferromagnetic"}, "notes_on_the_results": {"notes": ["A strained cell's electrons did not reach self-consistency.", "The remaining notes are on the crystal's structure and ground state.", "In its magnetic order, a distortion strains the crystal by up to 1.0% and shifts atoms by up to 0.02 Å, which is averaged out in the structure that is given."]}, "run_times": {"this_calculation": ["r²SCAN relaxation in a fixed cell for the elastic constants (40 atoms, 256 k-points, spin-polarised, 6 steps): 57 min on 16 vCPUs (AMD EPYC).", "r²SCAN relaxation in a fixed cell for the elastic constants, with its SCF unconverged, 4 runs (40 atoms, 256 k-points, spin-polarised): 16 to 34 min each on 16 vCPUs (AMD EPYC), summing to 1.7 h.", "Together these used 43 vCPU-hours."]}}